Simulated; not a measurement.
{"formula": "C9H10EuN3O9", "space_group": "P-1", "property": "magnetic ordering temperature, exchange couplings and magnons", "method": {"name": "r²SCAN+U (U = 5.4 eV on Eu) linear response, with a classical Monte Carlo", "program": "The DFT code and UppASD 6.0.2", "known_error": "Our tests had too few crystals with such spins to give its error."}, "notes": ["These values belong to the calculated collinear order, which may well not be the real one, and another order would have others.", "The spins are turned slightly, with all the electrons free to relax, and the energy is mapped on E = −Σ J e·e over pairs of unit vectors, so a positive J favours parallel spins.", "The response is on a k-mesh of 36 points, with 652 empty bands and a smearing of 0.05 eV.", "The Curie–Weiss temperature is much rougher than an ordering temperature, and can have the wrong sign where couplings compete.", "With the same couplings, quantum spins S would have mean-field and Curie–Weiss temperatures (S + 1)/S times as large as these classical ones.", "The model leaves out the spins' dipolar energy, which matters where they order at a few kelvin.", "With a U the couplings and magnons may still be too strong. Classical spins order too low, which can hide that in the temperature.", "The remaining notes are on the crystal's structure and ground state.", "r²SCAN puts Eu's filled 4f levels too high, which narrows the gap of a compound of divalent Eu or closes it, and its volume can be 5% too small. It also binds trivalent Eu too weakly, by about 0.6 eV for each Eu atom beyond its usual error, in our test against measurement.", "Beside the open 4f shell of trivalent Ce, Eu or Yb, the gap in r²SCAN+rVV10 usually opens at the 4f levels, and was 4 to 8 times too narrow in our tests on five oxides.", "r²SCAN+rVV10 can choose the wrong magnetic order, or give one to a crystal that really has none."], "caution": "Some of these results are doubtful; see the notes after them.", "values": {"curie_temperature_K": null}, "structure": {"cell": {"a": 7.995, "b": 9.111, "c": 10.081, "alpha": 66.05, "beta": 73.41, "gamma": 81.64}, "sites": [["Eu", "2i", 0.1199, 0.4428, 0.2049], ["C", "2i", 0.0263, 0.5887, 0.4562], ["C", "2i", 0.0659, 0.7833, 0.8888], ["C", "2i", 0.1822, 0.9175, 0.8449], ["C", "2i", 0.223, 0.9513, 0.9575], ["C", "2i", 0.2509, 1.0043, 0.6937], ["C", "2i", 0.3312, 0.0735, 0.9225], ["C", "2i", 0.3663, 0.1236, 0.6577], ["C", "2i", 0.4054, 0.1572, 0.7697], ["C", "2i", 0.4776, 0.4652, 0.9491], ["O", "2i", -0.0115, 0.786, 0.794], ["O", "2i", 0.013, 0.3222, 0.4705], ["O", "2i", 0.0493, 0.671, 0.0155], ["O", "2i", 0.1041, 0.6299, 0.3211], ["O", "2i", 0.1812, 0.9573, 0.367], ["O", "2i", 0.1958, 0.5094, 0.7264], ["O", "2i", 0.321, 0.4359, 0.9728], ["O", "2i", 0.3394, 0.2293, 0.2857], ["O", "2i", 0.3983, 0.5568, 0.1506], ["N", "2i", 0.4478, 0.6864, 0.4555], ["N", "2i", 0.4603, 0.2239, 0.5215], ["N", "2i", 0.4791, 0.7239, 0.3079], ["H", "2i", 0.0944, 0.0296, 0.319], ["H", "2i", 0.1218, 0.8574, 0.4314], ["H", "2i", 0.1648, 0.8794, 0.0741], ["H", "2i", 0.2197, 0.9778, 0.608], ["H", "2i", 0.2516, 0.4694, 0.8099], ["H", "2i", 0.2812, 0.5696, 0.6348], ["H", "2i", 0.3007, 0.1185, 0.3268], ["H", "2i", 0.3578, 0.1021, 1.0087], ["H", "2i", 0.3973, 0.2348, 0.3578], ["H", "2i", 0.421, 0.6637, 0.267]], "relaxed_in": "r²SCAN+rVV10", "starting_structure": "a measured one from the Crystallography Open Database"}, "ground_state": {"method": "r²SCAN+rVV10", "program": "dft", "energy_above_hull_meV_per_atom": 159, "magnetic_order": "ferromagnetic", "kind_of_order_is_decided_in_this_method": false}, "notes_on_the_results": {"notes": ["None of the figures below is given as a value, since its Eu has the moment of the trivalent ion, whose real orbital moment cancels its spin, so that the real crystal may lack the model's spins on Eu.", "In this calculation it is an insulator. Its spins are Eu 6.00 μB, with what they induce around them.", "The chief couplings in meV, each with the first atom's number of such neighbours: Eu–Eu 0.00 (1 at 4.72 Å), −0.09 (1 at 6.17 Å), −0.03 (1 at 6.25 Å).", "All of one atom's couplings add up to: Eu −0.13 meV. The model fades them out between 7 and 14 Å, and each sum is of the faded ones, though the chief couplings are given whole.", "Cooled in UppASD, the model ends in another collinear order, 0.13 meV per spin below this order. In that state the Eu–Eu pairs at 6.17 Å that are parallel in this order have a mean cosine of −1.00, and the Eu–Eu pairs at 6.25 Å that are parallel in this order have a mean cosine of −1.00.", "In a classical Monte Carlo (UppASD) the cooled state orders at 0.06 K, against 0.49 K in mean field. That state isn't the collinear order that was calculated. Couplings from small turns may not hold so far from the calculated order, so they suggest only that turning some spins would lower it. In one direction its order has next to no stiffness, since its layers or chains are hardly coupled or since couplings cancel, and a lone layer or chain of such spins never quite orders. So the Monte Carlo's figure is only an estimate: the temperature at which the order spreads across the finite sample that was simulated, or across one of its layers. Whether and where the real crystal orders would depend on its anisotropy and on quantum fluctuations, which are left out. The Curie–Weiss temperature is −0.49 K for these classical spins.", "In our tests this response put near neighbours' couplings up to about 4 meV too far in favour of the order that it started from. With couplings as weak as these, that can decide whether the order is stable, and raise its temperature and its magnons' energies and speeds.", "The remaining notes are on the crystal's structure and ground state.", "Its Eu has a moment of about 6 μB, which marks it as trivalent, or nearly so. The real trivalent ion has no moment in its ground state, since its orbital moment, which is left out here, cancels its spin. r²SCAN+rVV10 also puts its one empty majority-spin 4f level at or just above the Fermi level, which closes any real gap or makes it far too narrow.", "The magnetic order is undecided, since the lowest states are too close to rank with confidence."]}, "run_times": {"this_property": ["r²SCAN+U single point (64 atoms, 36 k-points, spin-polarised, light settings): 34 s on 16 vCPUs (AMD EPYC).", "r²SCAN+U single point with exchange couplings (64 atoms, 36 k-points, spin-polarised): 13 min on 32 vCPUs (Intel Xeon).", "UppASD, classical Heisenberg Monte Carlo temperature scan with the model's ground state (2 spins and 34 couplings per cell, supercells of some thousands of spins): 27 s on 16 vCPUs (Intel Xeon).", "Together these used 7.4 vCPU-hours."]}}